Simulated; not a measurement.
{"material": "a (001) superlattice of anatase TiO₂ and GeO₂, with 3 and 1 planes of cations in turn, stress-free", "wanted": "its permittivity, soft modes and gap, as a capacitor's dielectric", "series": ["a (001) superlattice of anatase TiO₂ and another oxide, with 3 and 1 planes of cations in turn, stress-free: that oxide changes", "a (001) superlattice of anatase TiO₂ and GeO₂, stress-free: the number of planes of each changes", "a (hkl) superlattice of anatase TiO₂ and GeO₂, with 3 and 1 planes of cations in turn, stress-free: the layers' plane changes"], "method": "Plane-wave PAW DFT in VASP 6.6.1 (a patched build, r10), at 0 K and without spin, in a neutral periodic cell, Ti₆Ge₂O₁₆. It has a cutoff of 600 eV, mostly the GW potentials, a correction for Pulay stress, and 8 k-points, moved a quarter of a step off Γ. The learned potential PET-MAD searched for distortions from 34 shaken starts, and PBEsol relaxed its lowest minimum. Each functional relaxed the atoms and the lattice itself, and went on downhill wherever a vibration at Γ was unstable, alone or with a strain, whose stiffness was taken from the learned potential. So only distortions with this cell's period were tried. Force constants are by central differences: along all 69 directions in PBEsol, and along the soft and polar ones (14 in r²SCAN+rVV10 and 14 in the LDA) in the others, with PBEsol's between the rest. Optical permittivities and Born charges are by perturbation theory, which VASP doesn't have for meta-GGAs. So each permittivity that is labelled r²SCAN+rVV10 has that functional's structure and forces, but PBEsol's optical part and Born charges on that structure. For fields of 1 MV/cm, the atoms are relaxed at fixed strain under the field's forces on their zero-field Born charges, with the symmetry that the field leaves. Gaps are on a finer mesh through Γ. A hybrid's is for the r²SCAN+rVV10 structure, as PBEsol's gap there plus the hybrid's change from it on a coarse mesh. The dielectric-dependent hybrid is PBE0 with its share of exact exchange set to 1 over PBEsol's mean optical permittivity there. In r²SCAN+rVV10 the force on an atom of Ge has a numerical ripple as it crosses the real-space grid. That was measured by sliding the whole crystal rigidly, at one k-point, and taken off the force constants, though some of it remains in the structure and in the values in a field. ", "definitions": "Permittivities are relative and at fixed strain, for one domain with classical ions at 0 K, and have no part from moving walls, hopping defects or carriers. a, b and c are the conventional axes of the ideal anatase structure, as this cell deforms them. Where it shears them, values along a, b and c are along the three perpendicular directions that lie nearest to them. A mean is a third of the trace. A numerical range is for every force constant being 0.1 eV/Å² stiffer or softer, and a permittivity is given as over a value where a direction that carries a dipole is too flat to resolve. The permittivity between two fields is the change in electric displacement over the change in field, each applied to the relaxed cell. An axis's soft mode is the lowest transverse vibration that gives at least a tenth of the ions' permittivity along it, or else the one that gives most. Where several give about a tenth, a slight change in the forces can change which that is. A negative frequency is an imaginary one. A polar distortion is one that allows a polarisation which the ions on their ideal sites wouldn't, and may be only a dopant's off-centring. Shifts are from the nearest ideal sites, less the anions' mean shift. Their polarisation has no part from the electrons, and includes that of the atoms that move around a dopant or vacancy, which isn't ferroelectricity. Space groups hold within 0.012 Å, and coordinations are Hoppe's effective ones. A cell's framework is the bonds of the cations on Ti's sites, up to 1.3 times each one's mean length. The cell counts as its phase while it keeps most of the ideal framework's bonds, gains few others, and keeps roughly its shape, so it may be tilted, distorted, or rebuilt around a dopant.", "known_errors": ["Against measurements, where the first method is judged by marks that were set beforehand. In these checks alone, a cell with any polar distortion counts as having a 1/ε of 0, since none of the measured crystals is ferroelectric.", "1/ε of rutile, anatase, SnO₂ and GeO₂ at room temperature, in r²SCAN+rVV10, PBEsol and the LDA: 7 values are off by a mean 27%, 31% and 21%, or with signs −23%, −31% and −19% (mark 20%). That misses.", "1/ε of rutile, titanates and BaZrO₃ under 50 K, in r²SCAN+rVV10, PBEsol and the LDA: 6 values are off by a mean 32%, 49% and 31%, or with signs −27%, −49% and −2.7% (mark 20%). That misses.", "1/ε between undoped oxides or their axes, in r²SCAN+rVV10, PBEsol and the LDA: 20 changes are off by 23%, 24% and 26% of their mean size (mark 50%); the sign is right in 20, 20 and 20 of 20 (mark 80%). That passes. Scored again afterwards, with each polar cell's own permittivity: 20 changes are off by 24%, 26% and 26% of their mean size; the sign is right in 20, 19 and 20 of 20.", "SrTiO₃'s permittivity between ±1 MV/cm at room temperature, from a fit that is probably extrapolated, and which of two directions in rutile a field lowers more, in r²SCAN+rVV10, PBEsol and the LDA: 1 value is off by 39%, 54% and 17%, or with signs 39%, 54% and 17% (mark 30%); the sign is right in 1, 1 and 1 of 1 (mark 100%). That misses.", "Undoped oxides' soft modes at room temperature, in r²SCAN+rVV10, PBEsol and the LDA: 11 values are off by a mean 17%, 27% and 15%, or with signs −14%, −27% and −9% (mark 15%). That misses.", "Undoped oxides' lattice constants at room temperature, in r²SCAN+rVV10, PBEsol and the LDA: 12 values are off by a mean 0.2%, 0.3% and 1.2%, or with signs −0.2%, −0.3% and −1.2% (mark 0.5%). That passes.", "Undoped oxides' optical permittivity, which for the first method is PBEsol's on its structure, in r²SCAN+rVV10, PBEsol and the LDA: 7 values are off by a mean 15%, 16% and 15%, or with signs 15%, 16% and 15% (mark 10%). That misses.", "Undoped oxides' gaps, mostly optical ones, in HSE06, the dielectric-dependent hybrid, r²SCAN+rVV10, PBEsol and the LDA: 18 values are off by a mean 8%, 6%, 29%, 42% and 40%, or with signs −2.6%, 3.0%, −29%, −42% and −40% (mark 10%); 11 changes are off by 38%, 20%, 38%, 48% and 43% of their mean size (mark 50%); the sign is right in 10, 11, 10, 9 and 10 of 11 (mark 80%). That passes.", "No superlattice has a check against measurements.", "A ferroelectric cell's permittivity is that of one frozen domain. So a dopant or strain that makes it more polar can lower it here, and yet raise it at room temperature, by bringing the Curie point nearer. No such permittivity has a check against measurements.", "A finer k-mesh moved a soft mode's force constant by up to 0.1 eV/Å² in rutile, anatase and SrTiO₃, which is about 3% of a permittivity of 100, and 30% of one of 1,000. Equivalent axes can differ by as much. Four cases were repeated whole on finer meshes, which moved their gaps by under 1%.", "In the first 63 repeats in Quantum ESPRESSO, with other potentials, PBEsol's 1/ε differed by a median 3%. Soft crystals differed more: KTaO₃'s permittivity was about 330 here and 2,500 there, and BaO's 109 and 75.", "The learned potential slightly favours polar forms. Of the first 135 cells that were searched again from another seed, two ended lower, by 1 and 4 meV per formula unit. "], "static_permittivity_normal_to_the_layers": {"r²SCAN+rVV10": 17.5, "PBEsol": 18.2, "LDA": 17.4}, "static_permittivity_along_a_b_c": {"r²SCAN+rVV10": [33.4, 33.4, 17.5], "PBEsol": [35.2, 35.2, 18.2], "LDA": [31.0, 31.0, 17.4]}, "mean_static_permittivity": {"r²SCAN+rVV10": 28.1, "PBEsol": 29.5, "LDA": 26.5}, "optical_permittivity_along_a_b_c": {"PBEsol on the r²SCAN+rVV10 structure": [6.09, 6.09, 5.79], "PBEsol": [6.08, 6.08, 5.8], "LDA": [6.08, 6.08, 5.77]}, "normal to the layers": {"static_permittivity's_numerical_range": {"r²SCAN+rVV10": [17.5, 17.6], "PBEsol": [18.1, 18.3], "LDA": [17.3, 17.5]}, "permittivity_between_fields_of_±1_MV_per_cm": {"r²SCAN+rVV10": 17.7, "PBEsol": 18.2, "LDA": 17.4}, "polarisation_gained_in_each_field_uC_per_cm2": {"r²SCAN+rVV10": [1.48, 1.48], "PBEsol": [1.52, 1.52], "LDA": [1.45, 1.45]}, "energy_stored_in_each_field_J_per_cm3": {"r²SCAN+rVV10": [0.75, 0.75], "PBEsol": [0.77, 0.77], "LDA": [0.73, 0.73]}}, "soft_mode_along_a_b_c_per_cm": {"r²SCAN+rVV10": [274, 274, 412], "PBEsol": [260, 260, 380], "LDA": [264, 264, 392]}, "its_share_of_the_ions'_permittivity": {"r²SCAN+rVV10": [0.47, 0.47, 0.98], "PBEsol": [0.46, 0.46, 0.13], "LDA": [0.4, 0.4, 0.1]}, "the_cell's_lowest_and_highest_optical_vibration_per_cm": {"PBEsol": [67, 825]}, "gap_eV": {"r²SCAN+rVV10": 2.4, "PBEsol": 2.04, "LDA": 2.0, "HSE06": 3.61, "dielectric-dependent hybrid": 3.55}, "dielectric-dependent_hybrid's_share_of_exact_exchange": 0.167, "space_group": {"r²SCAN+rVV10": "P-4m2", "PBEsol": "P-4m2", "LDA": "P-4m2"}, "a_b_c_A": {"r²SCAN+rVV10": [3.734, 3.734, 9.594], "PBEsol": [3.731, 3.731, 9.656], "LDA": [3.7, 3.7, 9.582]}, "angles_deg": {"r²SCAN+rVV10": [90.0, 90.0, 90.0], "PBEsol": [90.0, 90.0, 90.0], "LDA": [90.0, 90.0, 90.0]}, "volume_per_formula_unit_A3": {"r²SCAN+rVV10": 33.43, "PBEsol": 33.6, "LDA": 32.79}, "mean_polar_shift_of_Ti_along_a_b_c_A": {"r²SCAN+rVV10": [0.0, 0.0, 0.0], "PBEsol": [0.0, 0.0, 0.0], "LDA": [0.0, 0.0, 0.0]}, "what_explains_them_in_r²SCAN+rVV10": {"by_element": {"Ti": {"mean_bond_A": 1.941, "shortest_bond_A": 1.916, "coordination": 5.9, "largest_shift_A": 0.03, "mean_PBEsol_born_charge_along_a_b_c_e": [6.34, 6.34, 5.31]}, "Ge": {"mean_bond_A": 1.896, "shortest_bond_A": 1.881, "coordination": 6.0, "largest_shift_A": 0.0, "mean_PBEsol_born_charge_along_a_b_c_e": [4.24, 4.24, 4.68]}, "O": {"largest_shift_A": 0.11, "mean_PBEsol_born_charge_along_a_b_c_e": [-2.91, -2.91, -2.58]}}, "framework's_bonds": {"ideal": 48, "lost": 0, "new": 0}, "valence_edge": {"over_the_mean_potential_at_the_oxygen_cores_eV": 122.61, "elements'_shares": {"O": 0.96}}, "conduction_edge": {"over_the_mean_potential_at_the_oxygen_cores_eV": 125.01, "elements'_shares": {"Ti": 0.98}}}, "changes": {"from": "anatase TiO₂, stress-free", "1000 over the mean static permittivity": {"r²SCAN+rVV10": 14.6, "PBEsol": 14.6, "LDA": 15.4, "methods_agree_on_the_sign": "yes"}, "the gap, in eV": {"r²SCAN+rVV10": -0.15, "PBEsol": -0.1, "LDA": -0.11, "HSE06": -0.08, "dielectric-dependent hybrid": 0.05, "methods_agree_on_the_sign": "no"}}, "r²SCAN+rVV10_structure": {"cell_A": [[3.734, 3.734, 0.0], [3.734, -3.734, 0.0], [0.0, 0.0, -9.594]], "fractional_positions": {"Ti": "0.0000 0.5000 0.4965; 0.5000 0.0000 0.4965; 0.0000 0.0000 0.0035; 0.2500 0.7500 0.7500; 0.7500 0.2500 0.7500; 0.5000 0.5000 0.0035", "Ge": "0.2500 0.2500 0.2500; 0.7500 0.7500 0.2500", "O": "0.0000 0.5000 0.2892; 0.0000 0.5000 0.7051; 0.0000 0.0000 0.7949; 0.5000 0.0000 0.2892; 0.2500 0.2500 0.0539; 0.2500 0.2500 0.4461; 0.5000 0.0000 0.7051; 0.0000 0.0000 0.2108; 0.2500 0.7500 0.5424; 0.2500 0.7500 0.9576; 0.5000 0.5000 0.7949; 0.7500 0.2500 0.5424; 0.7500 0.7500 0.0539; 0.7500 0.7500 0.4461; 0.7500 0.2500 0.9576; 0.5000 0.5000 0.2108"}}, "run_times": ["a search with the learned potential PET-MAD, 3 runs (24 atoms): 45 to 60 s each on 16 vCPUs (AMD EPYC).", "PBEsol relaxation in VASP, 6 runs (24 atoms): 82 to 215 s each on 16 vCPUs (AMD EPYC, Intel Xeon).", "PBEsol forces on displaced atoms in VASP, 3 runs (24 atoms): 558 to 722 s each on 16 vCPUs (AMD EPYC).", "r²SCAN+rVV10 relaxation in VASP, 5 runs (24 atoms): 640 to 1,412 s each on 16 vCPUs (AMD EPYC, Intel Xeon).", "PBEsol permittivity and Born charges by perturbation theory in VASP, 4 runs (24 atoms): 645 to 937 s each on 16 vCPUs (AMD EPYC).", "r²SCAN+rVV10 forces on displaced atoms in VASP, 4 runs (24 atoms): 676 to 994 s each on 16 vCPUs (AMD EPYC, Intel Xeon).", "r²SCAN+rVV10 forces on a crystal that slides across the grid in VASP, 3 runs (24 atoms): 154 to 454 s each on 16 vCPUs (AMD EPYC, Intel Xeon).", "r²SCAN+rVV10 relaxation under constant forces in VASP (24 atoms): 643 s on 16 vCPUs (AMD EPYC).", "r²SCAN+rVV10 levels on a fine mesh in VASP (24 atoms): 419 s on 16 vCPUs (AMD EPYC).", "PBEsol relaxation under constant forces in VASP (24 atoms): 108 s on 16 vCPUs (AMD EPYC).", "PBEsol levels on a fine mesh in VASP, 4 runs (24 atoms): 126 to 321 s each on 16 vCPUs (AMD EPYC, Intel Xeon).", "LDA relaxation in VASP, 3 runs (24 atoms): 190 to 311 s each on 16 vCPUs (AMD EPYC, Intel Xeon).", "LDA forces on displaced atoms in VASP, 3 runs (24 atoms): 302 to 407 s each on 16 vCPUs (AMD EPYC).", "LDA permittivity and Born charges by perturbation theory in VASP (24 atoms): 544 s on 16 vCPUs (Intel Xeon).", "LDA relaxation under constant forces in VASP (24 atoms): 98 s on 16 vCPUs (AMD EPYC).", "LDA levels on a fine mesh in VASP (24 atoms): 395 s on 16 vCPUs (AMD EPYC).", "HSE06 single point in VASP, 3 runs (24 atoms): 485 to 680 s each on 32 vCPUs (AMD EPYC, Intel Xeon).", "dielectric-dependent hybrid single point in VASP (24 atoms): 519 s on 32 vCPUs (AMD EPYC)."]}